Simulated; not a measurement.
{"formula": "VSe", "space_group": "P6_3/mmc", "property": "refractive index and optical absorption", "method": {"name": "r²SCAN by independent particles, moved to HSE06's gap, without excitons, local fields, phonons or spin–orbit coupling", "program": "dft", "known_error": "We have no test on magnets, and in our tests on 54 other crystals with direct gaps over 1.2 eV, it missed the refractive index measured below the gap by 3% on average."}, "notes": ["HSE06 can open a false gap in a magnetic chalcogenide, pnictide or intermetallic compound of V, Cr, Fe, Co or Ni that is really a metal, or make a real gap far too wide: in one of our tests three times the measured one.", "The onsets share the error of HSE06's gap. In our tests on 44 magnetic insulators of 3d metals, HSE06 missed the measured gap, mostly an edge of absorption, by 0.7 eV on average, and was usually too wide.", "The remaining notes are on the crystal's structure and ground state.", "A non-collinear magnetic order, of which none was calculated, may be lower.", "r²SCAN can choose the wrong magnetic order, or give one to a crystal that really has none."], "caution": "Some of these results are doubtful; see the notes after them.", "values": {"refractive_index_at_long_wavelengths": 2.87, "electronic_permittivity": 8.25, "refractive_index_at_589_nm": 3.13, "refractive_index_at_589_nm_by_polarisation": {"across c": 3.04, "along c": 3.28}, "birefringence_at_long_wavelengths": 0.174, "birefringence_at_589_nm": 0.246, "abbe_number": 8.1, "onset_of_direct_absorption_at_1_per_μm_eV": 3.01, "onset_above_band_gap_eV": 0.31, "onset_of_direct_absorption_at_10_per_μm_eV": 3.08, "direct_absorption_at_589_nm_per_μm": 0, "efficiency_of_an_ideal_solar_cell_0.5_μm_thick_by_direct_absorption_percent": 4.0}, "structure": {"cell": {"a": 3.75, "c": 6.048}, "sites": [["V", "2a", 0, 0, 0], ["Se", "2c", "1/3", "2/3", 0.25]], "relaxed_in": "r²SCAN", "starting_structure": "a measured one from the Crystallography Open Database"}, "ground_state": {"method": "r²SCAN", "program": "dft", "energy_above_hull_meV_per_atom": 0, "magnetic_order": "antiferromagnetic"}, "notes_on_the_results": {"notes": ["Every transition is moved up by 1.52 eV, which makes the least direct gap 2.97 eV, as in HSE06. The band gap in HSE06 is 2.69 eV, and without phonons nothing is absorbed between the two.", "The transition across r²SCAN's least direct gap is forbidden or nearly so: its Kane energy 2|p|²/m is under 0.01 eV. The first transition at that point whose mean Kane energy is 1 eV or more lies 1.91 eV higher.", "The polarisations' onsets lie close together: their spread, from where one reaches 1 per μm to where all do, is 0.04 eV.", "Up to 10 eV, the mean ε₂, smoothed, has peaks of 9.0 at 4.1 eV and 11 at 7.3 eV.", "Sunlight (AM1.5G) offers 4.1 mA/cm² above the band gap of 2.69 eV, of which a film 500 nm thick on a mirror, with no reflection at its front, absorbs 1.9. With only the radiative loss of a perfect absorber with that gap, a film's efficiency would be 4.0%. That is as uncertain as the absorption near the edge.", "The shift exceeds the gap that it corrects, so the strength of the absorption near the edge is uncertain. Where that absorption is strong, the index is uncertain too, even at long wavelengths. In a magnet one shift for all transitions is crude, and those within an ion's own shell, which colour many such crystals, are missing. Its magnetic order, with its orbitals, has less symmetry than the given structure, and so adds to any difference between polarisations. Domains, or warmth, would average that part out.", "The order of its spins splits polarisations that the given structure makes alike, so the spread of the onsets is unsure, and the birefringence may owe something to that order.", "The remaining notes are on the crystal's structure and ground state.", "Its volume ends 11% larger than in the measured structure from which it began, which is beyond the usual error.", "In its magnetic order, a distortion strains the crystal by up to 0.9% and shifts atoms by up to 0.08 Å, which is averaged out in the structure that is given.", "Without a U, the gap in r²SCAN of a compound with moments on an open d shell can be several times too narrow."]}, "run_times": {"this_property": ["HSE06 single point with band energies (16 atoms, 36 k-points, bands at 3 k-points, spin-polarised): 3.6 min on 16 vCPUs (AMD EPYC).", "r²SCAN single point with independent-particle optics, 2 runs (16 atoms, 216 k-points, spin-polarised): 31 s (1 k-point for the optics, 63 empty bands) and 17 min (99 empty bands) on 16 vCPUs (AMD EPYC).", "Together these used 5.7 vCPU-hours."]}}